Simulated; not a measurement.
{"property": "core-level binding energies and their shifts (XPS)", "surface": "GaN(10-10), with one NH₂ on each top Ga and one H on each top N", "species": "HF (hydrogen fluoride), after a reaction on the surface. It is split into F (with no bond to the surface) and H (bonded to the surface's N). Within the adsorbate 1 F–H bond opened.", "structure_from": "r²SCAN+rVV10 in our DFT code relaxed it, after a search with a learned potential. That search was for the whole adsorbate and met this product on the way, so other products may lie lower, and the barrier to it wasn't calculated. In that functional it lies at -1.16 eV from the clean slab and the free adsorbate.", "series": ["Core levels of the products of the adsorption of the hydrides of C, N, O and F on GaN(10-10), with one NH₂ on each top Ga and one H on each top N, changing the element", "Core levels of the products of the adsorption of the hydrogen halides on GaN(10-10), with one NH₂ on each top Ga and one H on each top N, changing the halogen", "Core levels of the products of the adsorption of HF on GaN(10-10), changing how the surface is ended"], "slab": "The slab was cut from the bulk crystal, with 4 bilayers and the same ending on its back. That and the lowest 2 bilayers are held. The best arrangements from annealing with the learned potential PET-MAD-S were at most 0.01 eV lower in DFT. Here its cell has 48 Ga, 60 N, 37 H and F in all, on 0.99 nm², which makes 1.01 of the added species per nm².", "definition": "A binding energy is the energy that takes one electron out of that atom's core shell, with the other electrons relaxed and the nuclei held, as in the main line of an X-ray photoelectron spectrum (XPS). It counts from the clean face's vacuum level, with the substrate's own lines held where they are on the clean face, as spectra are aligned in practice. A measured spectrum counts from the sample's Fermi level, and so lies several eV lower, so it's the distances between the lines here, the substrate's included, that compare with one. A shift is this line less the other, so that a positive one is a higher binding energy. Its initial-state part is the change in the depth of the shell's Kohn–Sham level without a hole, and its final-state part is the rest, which is negative where the hole is better screened. Satellites, multiplets and vibrations are left out.", "method": "Plane-wave PAW DFT in VASP 6.6.1, in r²SCAN, HSE06 and PBEsol, all on that one structure, with a cutoff of 450 eV, real-space projectors, Gaussian smearing of 0.05 eV, the Γ point, and the Coulomb kernel cut off across the vacuum. The PAW files are Ga_d, N_GW, H and F. Each energy is the difference of two self-consistent total energies, with and without the hole (ΔSCF). The hole is spherical and has no spin, and the rest of the core is frozen. The runs have no spin. The electron leaves the slab. Our own classical correction turns the thin slab, with a hole in every cell, into a thick solid with one hole. It treats the hole as a charge in a layered dielectric (after Komsa and Pasquarello, Phys. Rev. Lett. 110, 095505, 2013), whose permittivity is the slab's own answer to a field in r²SCAN. With a hole the bands' fillings are held, with few or no empty bands, so VASP's warnings of too few bands and of their order are expected. The energy is minimised until a step gains under 3 meV, or for at most 16 steps (twice, if those still gain over 30), in PBEsol from the ground state's orbitals, and then in each other functional from the last one's. That aims at the state which grows out of the ground state, though where the hole pulls an empty level down, electrons can drift into it. Charges are Bader's, from critic2, and count the hole's own. They're only a rough guide to a shift, since a hole makes its atom's basin swell, and the border between two atoms of one element moves easily. So a species' gain of Bader electrons overstates what the hole draws from the slab, most of all where its atom is bonded to the surface. A bond here is a distance within about 0.4 Å of the sum of two covalent radii.", "scale": "The calculation gives only differences, so each functional is made to match one measured line of each element, which no shift depends on: F 1s at 694.31 eV in HF gas (as given by Beach, 1985); N 1s at 405.52 eV in NH3 gas (as given by Jana and Herbert, 2023); Ga 2p3/2 at 1116.4 eV from the Fermi level in gallium (as given by the X-Ray Data Booklet), with HSE06 made to match r²SCAN on GaMe3 gas instead. ", "known_errors": "Our lab check was on OH, water and small molecules on oxides, half of them on TiO₂. r²SCAN missed 14 measured shifts between two lines of one element in one sample by 0.30 eV on average, or 11% of their mean size (HSE06 by 0.31 eV and PBEsol by 0.29 eV), and by 1.1 at most, and had the right sign in 14 of the 14 of 0.2 eV or more. It missed 4 distances between lines of unlike elements by 0.34 eV on average, or 0.16% (HSE06 by 0.26 eV and PBEsol by 0.53 eV), and by 0.5 at most. That met our own marks. It had no case like this one, with such a species on this sort of substrate, so these values' errors may be larger. The scale of Ga is set in a metallic crystal, and carries over to other materials less well. On such scales r²SCAN's binding energies of gases were off from measurements by -0.1 to +0.1 eV for Sn, -1.2 to -0.3 eV for Ti, -1.1 to -0.3 eV for Cr, +0.3 to +0.4 eV for Fe and +0.2 to +0.9 eV for Co (at most 0.3%), and no other element was tested. A distance between such a line and another element's has that error too, and shifts between like compounds should be surer. On the molecules by which we chose the PAW files, r²SCAN's shifts differed on average from those of all-electron PySCF, whose whole core relaxes, by 0.03 eV for F (3%; 8 molecules; 0.01 eV in the final-state part alone), 0.04 eV for N (1%; 8 molecules; 0.02 eV in the final-state part alone) and 0.04 eV for Ga (2%; 4 molecules; 0.29 eV in the final-state part alone). In tests on a few insulators and semiconductors, a line moved by 0.03 eV on average and 0.16 at most with the holes twice as far apart, at the same coverage (21 holes, in PBEsol); by 0.03 eV on average and 0.10 at most with a thicker slab (9 holes, in PBEsol); by 0.01 eV on average and 0.08 at most with a finer k-mesh (15 holes, in PBEsol); by 0.03 eV on average and 0.13 at most with a cutoff of 600 eV and exact projectors (9 holes, in r²SCAN). Between our thin slabs of one compound, the distance of the substrate's own lines from each other varies by up to about 0.4 eV (0.7 in SrTiO₃). No shift of a surface species from a free molecule was checked against measurements, and such a one also has the error of the face's vacuum level. The lines are for this coverage, and include the field of the species in the other cells. In three PBEsol tests outside metals, a quarter of the coverage moved a line by 0.14 to 0.37 eV, or 14 to 27% of the species' change to the vacuum level. A line also depends on its structure: bonds 0.02 Å shorter moved one molecule's Hf 4f by 0.22 eV.", "substrate": {"about": "Its own lines are of a hole on one atom near the clean slab's middle, which is only 6 Å under its outermost atoms, moved by their initial-state shifts to the mean of that element's atoms there.", "binding_energy_eV": {"Ga 2p3/2": {"r²SCAN": 1121.02, "HSE06": 1121.1, "PBEsol": 1120.82}, "N 1s": {"r²SCAN": 401.07, "HSE06": 401.18, "PBEsol": 401.23}}, "electronic_permittivity_in_the_slab's_middle_in_r²SCAN": 5.3, "change_of_the_vacuum_level_from_the_clean_face's_in_r²SCAN_eV": 0.34}, "lines": [{"line": "F 1s", "atom": "F1", "which_is": "F (which has no bond to the surface)", "atoms_like_it_with_itself": 1, "hydrogen_bonds": ["accepted from N, 1.72 Å from the H", "accepted from N, 1.44 Å from the H", "accepted from N, 1.89 Å from the H"], "height_over_the_clean_face's_outermost_heavy_atom_ang": 0.4, "binding_energy_eV": {"r²SCAN": 686.79, "HSE06": 686.69, "PBEsol": 686.9}, "shifts": [{"from": "free HF's F bonded to H", "eV": {"r²SCAN": -7.52, "HSE06": -7.62, "PBEsol": -7.41}, "initial-state_part_in_r²SCAN_eV": -3.74, "final-state_part_in_r²SCAN_eV": -3.78}], "in_r²SCAN": {"bader_charge_without_and_with_the_hole_e": [-0.83, -0.02], "species'_gain_of_bader_electrons_with_the_hole": 0.2, "correction_for_the_hole's_images_already_included_eV": 3.74}}, {"line": "N 1s", "atom": "N2", "which_is": "surface N bonded to 3 H and Ga", "atoms_like_it_with_itself": 1, "bond_lengths_ang": {"H": [1.01, 1.04, 1.09], "Ga": [1.97]}, "hydrogen_bonds": ["donated to N, 1.98 Å from the H", "donated to F, 1.44 Å from the H"], "height_over_the_clean_face's_outermost_heavy_atom_ang": 0.1, "binding_energy_eV": {"r²SCAN": 403.87, "HSE06": 403.96, "PBEsol": 403.77}, "shifts": [{"from": "the substrate's own line", "eV": {"r²SCAN": 2.8, "HSE06": 2.77, "PBEsol": 2.54}, "initial-state_part_in_r²SCAN_eV": 1.05, "final-state_part_in_r²SCAN_eV": 1.75}], "in_r²SCAN": {"bader_charge_without_and_with_the_hole_e": [-1.39, -1.36], "correction_for_the_hole's_images_already_included_eV": 3.68}}], "agreement_of_the_functionals": {"shifts_whose_sign_they_agree_on": 2, "shifts_whose_sign_they_disagree_on": 0, "their_mean_span": "0.23 eV, or 5% of the shifts' mean size"}, "clean_face's_top_atoms'_binding_energies_in_r²SCAN_eV": ["N bonded to 2 H and Ga, 0.0 Å deep: 401.96", "N bonded to H and 3 Ga, 1.8 Å deep: 401.97", "N bonded to 4 Ga, 2.7 Å deep: 401.12"], "structure": {"about": "In Å, with z along the outward normal. The atoms with lines are numbered, and the rest of the species and the slab's nearest atoms follow.", "cell_ang": [[10.845, 0.0, 0.0], [-4.937, 9.095, 0.0], [0.0, 0.0, 25.0]], "atoms": ["F1 0.00 0.00 0.00", "N2 -2.22 1.17 -0.30", "H -2.28 1.96 0.32", "H -3.02 0.53 -0.09", "H -1.28 0.66 -0.09", "H -0.77 -0.85 -1.28", "H 0.50 1.83 -0.01", "Ga -2.35 1.69 -2.19", "H 1.75 0.59 -1.26", "N -0.80 -1.18 -2.27", "H -4.53 6.38 0.27", "N 0.74 2.77 -0.31", "N -4.82 -0.26 -0.32", "N 2.00 0.35 -2.23", "H -3.44 3.79 -1.31", "Ga 0.28 0.18 -3.11", "N -3.46 0.39 -3.08", "N -3.27 3.40 -2.24", "H -5.25 0.42 0.30", "N -0.65 1.89 -3.07", "H 0.36 3.43 0.36", "N -4.46 5.61 -0.40"]}, "run_times": ["the ground state of a slab in VASP, in PBEsol and then r²SCAN and then HSE06, with its answer to a field (146 atoms): 2,168 s on 16 vCPUs (AMD EPYC).", "a core hole of a slab in VASP, in PBEsol and then r²SCAN and then HSE06, 2 runs (146 atoms): 1,256 to 1,428 s each on 16 vCPUs (AMD EPYC, Intel Xeon)."]}